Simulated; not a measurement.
{"material": "amorphous In₆₂Zn₂₄Al₁₄ oxide", "family": "amorphous oxide semiconductors", "design": {"base": "In", "second": "Al", "second_percent": 14, "third": "Zn", "third_percent": 24, "fourth": null, "fourth_percent": 0}, "nominal_atomic_percent": {"Al": 5.88, "In": 26.05, "O": 57.98, "Zn": 10.08}, "method": "One cell of this glass, which learned potentials quenched from the melt and DFT then relaxed. One cell's values scatter about the glass's. Springs kept the hot anions from pairing. So fast a quench leaves more disorder than a real glass has, and the composition may really crystallise or unmix. VASP then calculated the cells in r²SCAN+rVV10 at one k-point, without spin. A cell counts as relaxed if no force is over 0.15 eV/Å. A learned potential proposes how the ions follow a strain or a field, and directions in which it slides are pinned. That can leave one cell's modulus a fifth too high. The moduli are Voigt's averages, an upper bound. Neighbours are counted within 1.32 times the cation's usual distance to its three nearest anions, and their means are over the cations. The mean bond length averages each kind of bond's median. The formation energy is from the elements' crystals and molecules, whose runs had their own cutoff and k-meshes, with no correction. The electrons' responses are plain r²SCAN's. ε∞ is from our DFT code, by perturbation theory on a 3×3×3 mesh, with the cells as VASP had relaxed them. The ions' part of κ is VASP's, with Born charges from a finite field at one k-point. The spectrum is VASP's, of independent electrons on a 3×3×3 mesh, with the empty bands raised by HSE06's shift. Tauc's line is fitted where α is 30,000 to 200,000 per cm, and no gap is given where it ends well below the cells' lowest transitions. The index is at 633 nm, from our DFT code's ε∞, with that spectrum's dispersion.", "check_against_measurements": {"summary": "Against measurements on dense films and bulk glasses of oxides and oxynitrides, this method's mean error, and its root-mean-square error in a change, were: density 1% low and 5% (45 cases); Young's modulus 18% low and 21% (29 cases); index 1% high and 3% (34 cases); dielectric constant κ 3% low and 37% (76 cases); Tauc gap 13% low and 23% (31 cases, and 1 with no value). Over amorphous materials of all sorts, they were 1% high and 2% for 50 bond lengths, and 1% high and 13% for 53 coordination numbers. No formation energy or thermal conductivity was compared. Those cases had ε∞ from VASP's finite field at one k-point, so the index and κ with our DFT code's ε∞ haven't been compared with measurements.", "properties": {"density": {"bar": "met", "least_change_taken_as_resolved": "12%"}, "Young's modulus": {"bar": "missed, with an error in a change of 21% (23% among films), against a bar of 11% and 64% for predicting no change", "least_change_taken_as_resolved": "26%"}, "refractive index": {"bar": "missed, with an error in a change of 4.1% among films, against a bar of 3.5% and 19% for predicting no change", "least_change_taken_as_resolved": "7%"}, "dielectric constant κ": {"bar": "missed, with an error in a change of 37% (45% among films), against a bar of 15% and 90% for predicting no change", "least_change_taken_as_resolved": "57%"}, "mean bond length": {"bar": "missed, with an error in a change of 2.7% among films, against a bar of 2% and 22% for predicting no change", "least_change_taken_as_resolved": "4%"}, "mean coordination number": {"bar": "missed, with an error in a change of 13% (15% among films), against a bar of 10% and 69% for predicting no change", "least_change_taken_as_resolved": "17%"}}}, "atoms_in_the_cell": {"Al": 6, "In": 26, "O": 58, "Zn": 10}, "density_g_per_cm3": 6.235, "youngs_modulus_gpa": 115.431, "mean_coordination": 5.19, "mean_bond_length_angstrom": 2.087, "formation_energy_ev_per_atom": -1.956, "static_dielectric_constant": 14.927, "refractive_index": 2.121, "bulk_modulus_gpa": 108.221, "shear_modulus_gpa": 43.65, "electronic_dielectric_constant": 4.249, "hse06_gap_between_levels_at_gamma_ev": 2.176, "failures": [], "structure_from_the_learned_potential": {"cubic_cell_side_angstrom": 10.795, "positions_angstrom": {"Al": [[8.647, 9.352, 5.412], [3.46, 10.081, 5.549], [2.168, 7.999, 1.145], [5.55, 6.771, 10.11], [5.266, 6.084, 7.343], [3.817, 5.089, 1.278]], "In": [[9.925, 6.609, 0.461], [2.597, 7.278, 6.033], [10.328, 6.113, 6.384], [10.367, 7.789, 3.461], [10.643, 3.616, 8.624], [10.283, 0.444, 2.867], [8.735, 1.963, 0.14], [9.238, 4.318, 3.035], [8.202, 9.562, 0.195], [7.027, 7.109, 1.964], [6.037, 1.066, 9.755], [0.912, 3.749, 0.793], [1.481, 0.813, 7.394], [1.961, 6.041, 9.031], [0.515, 8.903, 8.936], [7.937, 7.532, 8.396], [1.771, 5.297, 3.594], [5.441, 4.509, 4.315], [5.294, 1.792, 1.882], [7.306, 4.081, 7.895], [8.904, 0.714, 7.571], [2.146, 0.598, 0.255], [7.764, 1.981, 4.627], [5.097, 1.779, 6.812], [5.736, 10.108, 3.632], [3.534, 3.04, 9.446]], "O": [[8.17, 9.251, 7.255], [3.581, 5.898, 4.609], [9.507, 8.19, 9.795], [6.258, 10.51, 0.54], [4.248, 7.907, 9.833], [3.01, 2.308, 7.571], [9.882, 3.137, 1.373], [9.495, 0.207, 0.974], [10.758, 5.831, 2.392], [7.281, 3.722, 3.534], [2.115, 10.403, 9.185], [5.232, 10.731, 8.204], [0.971, 7.334, 7.621], [4.345, 3.012, 5.275], [1.73, 3.467, 4.728], [9.908, 9.679, 4.147], [3.072, 6.653, 1.883], [1.405, 0.883, 2.183], [1.126, 4.707, 7.44], [0.207, 5.12, 10.138], [3.042, 9.547, 0.958], [4.91, 3.893, 2.213], [8.89, 8.086, 1.754], [6.976, 7.81, 10.338], [6.989, 8.961, 4.8], [4.047, 1.565, 0.063], [8.744, 3.067, 9.118], [6.82, 0.957, 3.084], [6.024, 7.643, 7.099], [0.956, 6.797, 4.857], [1.357, 2.439, 9.99], [1.299, 7.544, 10.479], [9.049, 7.484, 5.295], [8.086, 0.438, 9.462], [3.445, 8.915, 4.238], [5.496, 8.53, 2.247], [1.079, 8.659, 2.34], [10.591, 2.135, 7.109], [5.081, 10.784, 5.621], [5.436, 5.908, 0.824], [3.228, 4.874, 10.333], [9.741, 2.171, 3.876], [6.03, 5.641, 8.87], [6.236, 5.119, 6.242], [5.511, 2.845, 8.649], [8.225, 5.449, 1.362], [7.207, 2.35, 6.659], [8.815, 5.706, 7.854], [9.787, 4.612, 5.05], [6.156, 6.398, 3.721], [2.433, 4.098, 2.017], [6.754, 2.533, 0.48], [3.525, 5.854, 7.404], [10.67, 10.33, 7.64], [3.166, 9.045, 6.92], [3.991, 0.682, 3.094], [8.43, 0.317, 5.635], [2.24, 0.525, 5.442]], "Zn": [[4.882, 9.205, 0.514], [2.921, 1.979, 4.183], [6.676, 4.29, 1.274], [7.078, 7.006, 5.329], [6.228, 9.588, 6.791], [10.75, 2.953, 5.35], [3.833, 9.418, 8.696], [2.457, 10.078, 2.883], [4.321, 7.325, 3.371], [2.732, 3.969, 6.381]]}}, "structure_relaxed_by_dft": {"cubic_cell_side_angstrom": 10.799, "positions_angstrom": {"Al": [[8.657, 9.357, 5.412], [3.457, 10.084, 5.553], [2.167, 8.003, 1.144], [5.554, 6.781, 10.117], [5.271, 6.09, 7.34], [3.82, 5.092, 1.269]], "In": [[9.936, 6.613, 0.464], [2.599, 7.282, 6.036], [10.34, 6.11, 6.386], [10.376, 7.787, 3.471], [10.641, 3.629, 8.624], [10.292, 0.438, 2.883], [8.743, 1.955, 0.137], [9.235, 4.319, 3.037], [8.204, 9.567, 0.196], [7.034, 7.122, 1.978], [6.032, 1.074, 9.77], [0.901, 3.742, 0.801], [1.466, 0.808, 7.384], [1.963, 6.047, 9.035], [0.508, 8.909, 8.945], [7.947, 7.53, 8.396], [1.778, 5.296, 3.587], [5.444, 4.506, 4.317], [5.297, 1.802, 1.886], [7.299, 4.075, 7.908], [8.894, 0.733, 7.572], [2.144, 0.597, 0.257], [7.77, 1.98, 4.634], [5.098, 1.774, 6.817], [5.743, 10.113, 3.63], [3.522, 3.037, 9.446]], "O": [[8.17, 9.247, 7.251], [3.586, 5.894, 4.615], [9.507, 8.19, 9.803], [6.262, 10.518, 0.551], [4.245, 7.909, 9.833], [3.006, 2.294, 7.571], [9.868, 3.139, 1.374], [9.51, 0.199, 0.982], [10.771, 5.822, 2.388], [7.282, 3.718, 3.54], [2.104, 10.413, 9.189], [5.232, 10.741, 8.216], [0.969, 7.344, 7.623], [4.351, 3.007, 5.279], [1.735, 3.472, 4.72], [9.965, 9.682, 4.188], [3.07, 6.655, 1.884], [1.409, 0.888, 2.191], [1.13, 4.712, 7.44], [0.211, 5.122, 10.143], [3.035, 9.554, 0.958], [4.909, 3.9, 2.214], [8.899, 8.096, 1.769], [6.976, 7.826, 10.338], [7.018, 8.965, 4.764], [4.044, 1.57, 0.068], [8.746, 3.063, 9.122], [6.821, 0.965, 3.085], [6.02, 7.649, 7.071], [0.961, 6.792, 4.859], [1.349, 2.435, 9.995], [1.296, 7.548, 10.483], [9.061, 7.483, 5.3], [8.084, 0.434, 9.47], [3.447, 8.91, 4.247], [5.498, 8.536, 2.245], [1.077, 8.657, 2.343], [10.588, 2.141, 7.114], [5.082, 10.779, 5.625], [5.437, 5.918, 0.825], [3.238, 4.88, 10.326], [9.748, 2.174, 3.877], [6.052, 5.665, 8.869], [6.233, 5.105, 6.25], [5.508, 2.856, 8.656], [8.233, 5.466, 1.359], [7.214, 2.34, 6.675], [8.825, 5.695, 7.858], [9.791, 4.615, 5.048], [6.163, 6.394, 3.725], [2.439, 4.099, 2.003], [6.763, 2.538, 0.482], [3.529, 5.86, 7.415], [10.653, 10.342, 7.661], [3.158, 9.054, 6.927], [3.998, 0.681, 3.094], [8.43, 0.314, 5.634], [2.236, 0.522, 5.436]], "Zn": [[4.877, 9.217, 0.514], [2.917, 1.981, 4.17], [6.684, 4.3, 1.265], [7.086, 7.016, 5.323], [6.23, 9.595, 6.802], [10.764, 2.952, 5.353], [3.825, 9.428, 8.706], [2.461, 10.084, 2.89], [4.329, 7.328, 3.369], [2.747, 3.964, 6.377]]}}, "run_times": ["r²SCAN response to a field in our DFT code, 4 runs (100 atoms): 26 to 29 s each on one H100."]}